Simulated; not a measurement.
{"formula": "CdZnS2", "space_group": "I-42d", "property": "surface energy and band edges", "of": {"face": "(1 1 0)", "termination": "S, with CdZn at 0.12 Å beneath it as cut"}, "method": {"name": "r²SCAN on a slab, with HSE06 for the band edges that are marked so", "program": "dft", "known_error": "In our tests on ten faces, ionisation energies were on average 0.4 eV off in HSE06 and 0.8 in r²SCAN, and up to 1.1 and 1.7 too low (MgO), and seven faces' affinities 0.3 and 0.4 eV off on average, and up to 0.9 and 1.2; the surface energy is untested."}, "notes": ["The cut breaks 4.5 Cd–S (2.54 Å) and 4.5 Zn–S (2.34 Å) bonds per nm², for the two new faces together.", "The slab is bare and stoichiometric. A learned potential (PET-OMat) chose its cut and starting positions, from which r²SCAN relaxed it, with its middle held. A reconstruction may have been missed.", "The remaining notes are on the crystal's structure and ground state.", "The gap in r²SCAN is typically 20 to 30% too narrow, by our tests."], "values": {"surface_energy_J_per_m2": 0.5, "ionisation_energy_eV": 6.28, "electron_affinity_eV": 4.31, "ionisation_energy_hse06_eV": 6.7, "electron_affinity_hse06_eV": 4.1, "gap_at_face_eV": 1.98, "tensile_surface_stress_averaged_over_directions_N_per_m": 0.2, "outer_atoms_move_out_from_slab_middle_A": {"S": 0.12}}, "structure": {"cell": {"a": 5.661, "c": 11.116}, "sites": [["Cd", "4a", 0, 0, 0], ["Zn", "4b", 0, 0, 0.5], ["S", "8d", 0.2803, 0.25, 0.125]], "relaxed_in": "r²SCAN", "starting_structure": "a calculated one from the Alexandria database", "slab": {"atoms": 40, "thickness_A": 20.0, "surface_cell": {"a": 6.85, "b": 6.85, "gamma": 108.5}}}, "ground_state": {"method": "r²SCAN", "program": "dft", "energy_above_hull_meV_per_atom": 8, "magnetic_order": "none"}, "run_times": {"this_property": ["The learned potential PET-OMat, first guess at the structure, which DFT may not use (8 atoms): 10 s on 4 vCPUs (Intel Xeon).", "The learned potential PET-OMat, screening and relaxations of candidate slabs, 3 runs (at most 128 atoms): from 35 s (1 face) to 4.1 min (13 faces) on 16 vCPUs, summing to 5.3 min.", "r²SCAN relaxation in a fixed cell, 6 runs (cell with vacuum): from 14 s (24 atoms, 9 k-points, 4 steps) to 48 s (72 atoms, 6 k-points, 5 steps) on 16 vCPUs (AMD EPYC), summing to 2.5 min.", "r²SCAN single point, 8 runs: from 8 s (8 atoms, 54 k-points) to 42 s (24 atoms, 16 k-points, cell with vacuum) on 4 vCPUs (AMD EPYC), summing to 2.8 min.", "r²SCAN single point, 5 runs (cell with vacuum): from 16 s (32 atoms, 16 k-points) to 53 s (72 atoms, 8 k-points) on 16 vCPUs (AMD EPYC), summing to 2.2 min.", "r²SCAN single point with band energies, 3 runs (cell with vacuum): from 47 s (32 atoms, 16 k-points, bands at 38 k-points) to 2.0 min (72 atoms, 8 k-points, bands at 18 k-points) on 16 vCPUs (AMD EPYC), summing to 3.6 min.", "r²SCAN single point with band energies (8 atoms, 75 k-points, bands at 1 k-point): 7 s on 4 vCPUs (AMD EPYC).", "HSE06 single point, 4 runs: from 14 s (8 atoms, 75 k-points) to 2.1 min (48 atoms, 3 k-points, cell with vacuum) on 16 vCPUs (AMD EPYC), summing to 3.6 min.", "Together these used 4.8 vCPU-hours.", "These runs were for 3 cuts of its faces together."]}}